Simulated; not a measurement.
{"formula": "Fe2Ni7", "space_group": "P-31m", "property": "magnetic moments under pressure", "method": {"name": "r²SCAN, from cells of slightly less and more volume with the shape and atoms relaxed, at 0 K", "program": "dft", "known_error": "In our tests of r²SCAN on three strongly magnetic metals, the net moment's fall with pressure was within 12% of the measured one in two of them, but three times too small in YFe₂, and in 29 crystals whose d ln m/d ln V was 1 or more, another meta-GGA found no magnetic order in half, and typically differed by a factor of two in the rest."}, "notes": ["Those differ slightly, which adds to the error of any difference between the runs, and can by itself fail a check.", "The remaining notes are on the crystal's structure and ground state.", "r²SCAN puts the magnetic metals Cr, Fe and Co too low in energy beside many of their compounds, so one that has been made can seem unstable, most of all where that element is among its competing phases.", "r²SCAN can give a metal moments that are too large, or that the real one lacks, and can choose the wrong order."], "structure": {"cell": {"a": 4.307, "c": 6.06}, "sites": [["Fe", "2c", "1/3", "2/3", 0], ["Ni", "1a", 0, 0, 0], ["Ni", "6k", 0.3368, 0, 0.332]], "relaxed_in": "r²SCAN", "starting_structure": "a calculated one from the Alexandria database"}, "values": {"log_moment_slope_with_log_volume": 0.56, "hydrostatic_bulk_modulus_GPa": 206}, "ground_state": {"method": "r²SCAN", "program": "dft", "energy_above_hull_meV_per_atom": 79, "magnetic_order": "ferromagnetic"}, "notes_on_the_results": {"notes": ["With 2% less and more volume (steps of 0.02 in ln V), and the shape and atoms relaxed, in the same magnetic order, the pressure changes by +4.33 and −3.92 GPa, which is a bulk modulus of 206 GPa. Each 1% of volume changes a by 0.35% and c by 0.30%.", "The integral of the spin density's size, which is 1.39 μB per atom, changes by −1.10% when squeezed and by +1.14% when stretched, so d ln m/d ln V is 0.56. The net moment changes by −0.094 and +0.102 μB per formula unit."]}, "run_times": {"this_property": ["r²SCAN relaxation in a fixed cell, 4 runs (9 atoms, 1,152 k-points, spin-polarised): from 49 s (1 step) to 93 s (3 steps) on 16 vCPUs (AMD EPYC), summing to 4.3 min.", "r²SCAN relaxation in a fixed cell (9 atoms, 1,152 k-points, spin-polarised, 1 step): 18 s on 16 vCPUs (AMD EPYC).", "Together these used 73 vCPU-minutes."]}}